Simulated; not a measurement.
{"formula": "WNi2Rh6", "space_group": "C2/m", "property": "plasma frequency and Fermi velocity", "method": {"name": "r²SCAN", "program": "The DFT code and BoltzTraP2 26.3.1", "known_error": "In our tests on 28 metals, its plasma frequencies missed the measured ones by 13% in the median and were mostly too high, most of all in the magnets Fe and FeSn, at 1.7 and 2.6 times the measured."}, "notes": ["BoltzTraP2 interpolated the bands from 3588 irreducible k-points. The sums over the Fermi surface are at 300 K, without spin–orbit coupling. The plasma frequency is Drude's, unscreened. All electrons are taken to have one mean free path λ, which isn't calculated. Correlations that make electrons heavier are left out.", "These are the figures of the magnetic order that is given, and can change much with that order."], "caution": "The crystal's structure or ground state is in some doubt; see the notes after the results.", "structure": {"cell": {"a": 8.348, "b": 3.774, "c": 7.936, "beta": 107.37}, "sites": [["W", "2a", 0, 0, 0], ["Ni", "4i", 0.3337, 0, 0.7795], ["Rh", "4i", 0.0047, 0, 0.3277], ["Rh", "4i", 0.336, 0, 0.1123], ["Rh", "4i", 0.335, 0, 0.448]], "relaxed_in": "r²SCAN", "starting_structure": "a calculated one from the Alexandria database"}, "values": {"plasma_frequency_eV": 3.99, "rms_fermi_velocity_1e5_m_per_s": 2.86, "resistivity_times_mean_free_path_1e-16_ohm_m2": 9.67, "lowest_plasma_frequency_eV": 3.84, "highest_plasma_frequency_eV": 4.14, "resistivity_times_mean_free_path_along_best_axis_1e-16_ohm_m2": 9.1, "resistivity_times_mean_free_path_along_worst_axis_1e-16_ohm_m2": 10.4, "spin_polarisation_of_current_percent": -6}, "ground_state": {"method": "r²SCAN", "program": "dft", "energy_above_hull_meV_per_atom": 49, "magnetic_order": "ferromagnetic", "kind_of_order_is_decided_in_this_method": false}, "notes_on_the_results": {"notes": ["The plasma frequency is 4.14 eV along b, 3.99 normal to the bc plane and 3.84 along c, with a root mean square of 3.99.", "The resistivity times λ is 9.10 × 10⁻¹⁶ Ω m² along b, 9.63 at 6° from the normal to the bc plane and 10.4 at 6° from c, with a harmonic mean of 9.67.", "The mean plasma frequency is 2.73 eV for the majority spin and 2.91 eV for the minority spin, which add in squares. In these sums the two spins have 0.48 and 0.51 states per eV and atom, with root-mean-square velocities of 2.81 and 2.91 × 10⁵ m/s. With one relaxation time, the current's spin polarisation is 6%, in favour of the minority spin.", "The remaining notes are on the crystal's structure and ground state.", "The magnetic order is undecided, since the lowest states are too close to rank with confidence. DFT often gives a metal weak moments that the real one lacks, so this one's may not be real."]}, "run_times": {"this_property": ["r²SCAN single point with band energies, 17 runs (9 atoms, 864 k-points, spin-polarised): from 21 s to 72 s (both of those: bands at 259 k-points) on 16 vCPUs (AMD EPYC), summing to 11 min.", "BoltzTraP2, band interpolation and Boltzmann transport, 3 runs (9 atoms): from 5 s (18 bands, 163 irreducible k-points) to 10 s (19 bands, 1,214 irreducible k-points) on 4 vCPUs (Intel Xeon), summing to 21 s.", "BoltzTraP2, band interpolation and Boltzmann transport (9 atoms, 19 bands, 3,588 irreducible k-points): 34 s on 32 vCPUs (AMD EPYC).", "Together these used 3.3 vCPU-hours."]}}